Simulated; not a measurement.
{"formula": "Ti5GaSb3", "space_group": "P6_3/mcm", "property": "plasma frequency and Fermi velocity", "method": {"name": "r²SCAN", "program": "The DFT code and BoltzTraP2 26.3.1", "known_error": "In our tests on 28 metals, its plasma frequencies missed the measured ones by 13% in the median and were mostly too high, most of all in the magnets Fe and FeSn, at 1.7 and 2.6 times the measured."}, "notes": ["BoltzTraP2 interpolated the bands from 390 irreducible k-points. The sums over the Fermi surface are at 300 K, without spin–orbit coupling. The plasma frequency is Drude's, unscreened. All electrons are taken to have one mean free path λ, which isn't calculated. Correlations that make electrons heavier are left out."], "structure": {"cell": {"a": 8.205, "c": 5.503}, "sites": [["Ti", "4d", "1/3", "2/3", 0], ["Ti", "6g", 0.2687, 0, 0.25], ["Ga", "2b", 0, 0, 0], ["Sb", "6g", 0.6114, 0, 0.25]], "relaxed_in": "r²SCAN", "starting_structure": "a calculated one from the Open Quantum Materials Database"}, "values": {"plasma_frequency_eV": 1.94, "rms_fermi_velocity_1e5_m_per_s": 2.19, "resistivity_times_mean_free_path_1e-16_ohm_m2": 32.0, "lowest_plasma_frequency_eV": 1.9, "highest_plasma_frequency_eV": 2.01, "resistivity_times_mean_free_path_along_best_axis_1e-16_ohm_m2": 30.7, "resistivity_times_mean_free_path_along_worst_axis_1e-16_ohm_m2": 32.8}, "ground_state": {"method": "r²SCAN", "program": "dft", "energy_above_hull_meV_per_atom": 0, "magnetic_order": "none"}, "notes_on_the_results": {"notes": ["The plasma frequency is 1.90 eV in the ab plane and 2.01 along c, with a root mean square of 1.94. On their own k-mesh, these sums have 0.54 states per eV and atom at the Fermi level.", "The resistivity times λ is 32.8 × 10⁻¹⁶ Ω m² in the ab plane and 30.7 along c, with a harmonic mean of 32.0."]}, "run_times": {"this_property": ["r²SCAN single point with band energies, 7 runs (18 atoms, 175 k-points): from 8 s (bands at 35 k-points) to 39 s (bands at 320 k-points) on 16 vCPUs (AMD EPYC), summing to 3.4 min.", "BoltzTraP2, band interpolation and Boltzmann transport, 4 runs (18 atoms): from 2 s (9 bands, 144 irreducible k-points) to 4 s (10 bands, 390 irreducible k-points) on 4 vCPUs (AMD EPYC), summing to 12 s.", "Together these used 55 vCPU-minutes."]}}